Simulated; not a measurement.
{"formula": "ZnNiSnF6", "space_group": "P312", "property": "refractive index and optical absorption", "method": {"name": "r²SCAN+U by independent particles, moved to HSE06's gap, without excitons, local fields, phonons or spin–orbit coupling", "program": "dft", "known_error": "We have no test on magnets, and in our tests on 54 other crystals with direct gaps over 1.2 eV, it missed the refractive index measured below the gap by 3% on average."}, "notes": ["In a magnet one shift for all transitions is crude, and those within an ion's own shell, which colour many such crystals, are missing.", "The onsets share the error of HSE06's gap. In our tests on 44 magnetic insulators of 3d metals, HSE06 missed the measured gap, mostly an edge of absorption, by 0.7 eV on average, and was usually too wide.", "The remaining notes are on the crystal's structure and ground state.", "In our tests on five chlorides and bromides, the gap in r²SCAN with a U was up to 1.5 eV too narrow. We have tested no fluoride, whose gap may be several eV too narrow.", "r²SCAN+U can choose the wrong magnetic order, or give one to a crystal that really has none."], "caution": "Some of these results are doubtful; see the notes after them.", "structure": {"cell": {"a": 5.299, "c": 5.13}, "sites": [["Zn", "1a", 0, 0, 0], ["Ni", "1c", "1/3", "2/3", 0], ["Sn", "1f", "2/3", "1/3", 0.5], ["F", "6l", 0.0306, 0.3365, 0.7852]], "relaxed_in": "r²SCAN+U (U = 2.4 eV on Ni)", "starting_structure": "a calculated one from the Alexandria database"}, "values": {"refractive_index_at_long_wavelengths": 1.67, "electronic_permittivity": 2.79, "refractive_index_at_589_nm": 1.7, "birefringence_at_long_wavelengths": 0.002, "birefringence_at_589_nm": 0.003, "abbe_number": 30, "onset_of_direct_absorption_at_1_per_μm_eV": 4.84, "onset_above_band_gap_eV": 0.06, "onset_of_direct_absorption_at_10_per_μm_eV": 5.15, "direct_absorption_at_589_nm_per_μm": 0, "efficiency_of_an_ideal_solar_cell_0.5_μm_thick_by_direct_absorption_percent": 0.0}, "ground_state": {"method": "r²SCAN+U", "program": "dft", "energy_above_hull_meV_per_atom": 49, "magnetic_order": "antiferromagnetic"}, "notes_on_the_results": {"notes": ["Every transition is moved up by 1.07 eV, which makes the least direct gap 4.83 eV, as in HSE06. The band gap in HSE06 is 4.78 eV, and without phonons nothing is absorbed between the two.", "The transition across r²SCAN+U's least direct gap is weak: its Kane energy 2|p|²/m is 0.26 eV, as a mean over polarisations (0.38 across c and 0.00 along c). The first transition at that point whose mean Kane energy is 1 eV or more lies 1.15 eV higher.", "Some polarisation reaches 1 per μm at 4.83 eV, and at 5.04 eV all of them do, a spread of 0.21 eV. By axis, it is first reached at 4.83 eV across c and 5.04 eV along c.", "Up to 12 eV, the mean ε₂, smoothed, has 5 peaks, of which the lowest in energy and the most prominent are 1.3 at 5.3 eV, 3.4 at 6.2 eV, 3.0 at 7.0 eV and 2.6 at 9.0 eV.", "The order of its spins splits polarisations that the given structure makes alike, so the spread of the onsets is unsure, and the birefringence may owe something to that order."]}, "run_times": {"this_property": ["HSE06 single point with band energies (18 atoms, 24 k-points, bands at 5 k-points, spin-polarised): 62 s on 16 vCPUs (AMD EPYC).", "r²SCAN+U single point with independent-particle optics, 2 runs (18 atoms, 192 k-points, spin-polarised): 59 s (1 k-point for the optics, 42 empty bands) and 18 min (64 empty bands) on 16 vCPUs (AMD EPYC).", "Together these used 5.4 vCPU-hours."]}}